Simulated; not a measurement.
{"formula": "Hg2CrPaO6", "space_group": "R-3", "property": "band gap", "method": {"name": "HSE06, without phonons or spin–orbit coupling, but for the values that name the coupling", "program": "dft", "known_error": "In our tests on 44 magnetic insulators of 3d metals, HSE06 missed the measured gap, mostly an edge of absorption, by 0.7 eV on average, and was usually too wide."}, "notes": ["Whether the gap is direct is judged in the zone of the magnetic cell, which is twice as large as the crystal's primitive cell and folds its bands.", "That is with the moments along c, and is only an estimate, since a magnet's band edges may be other states in the two methods.", "The remaining notes are on the crystal's structure and ground state.", "Few compounds of Pa have been made, so a missing competing phase is likelier than usual.", "r²SCAN+U can choose the wrong magnetic order, or give one to a crystal that really has none."], "values": {"band_gap_eV": 2.25, "gap_type": "indirect", "least_direct_gap_eV": 2.6, "band_gap_with_spin_orbit_eV": 2.26, "sizes_of_the_largest_moments_within_atomic_spheres_μB": {"Cr": 2.47}}, "structure": {"cell": {"a": 5.587, "c": 14.476}, "sites": [["Hg", "6c", 0, 0, 0.2557], ["Cr", "3a", 0, 0, 0], ["Pa", "3b", 0, 0, 0.5], ["O", "18f", 0.0157, 0.4054, 0.7457]], "relaxed_in": "r²SCAN+U (U = 1 eV on Cr)", "starting_structure": "a calculated one from the Alexandria database"}, "ground_state": {"method": "r²SCAN+U", "program": "dft", "energy_above_hull_meV_per_atom": 75, "band_gap_eV": 1.11, "band_gap_with_spin_orbit_eV": 1.12, "magnetic_order": "antiferromagnetic"}, "notes_on_the_results": {"notes": ["The gap with spin–orbit coupling is HSE06's, plus the 0.01 eV that the coupling adds to the gap in r²SCAN+U on this structure."]}, "run_times": {"this_property": ["HSE06 single point with band energies (20 atoms, 24 k-points, bands at 4 k-points, spin-polarised): 3.8 min on 16 vCPUs (Intel Xeon)."]}}